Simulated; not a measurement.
{"formula": "Y3RhIn5", "space_group": "P-62m", "property": "phonon-limited electrical resistivity", "method": {"name": "Harmonic phonons and their coupling to the electrons by linear response in r²SCAN, without spin–orbit coupling, and then the Boltzmann equation, whose result our own script scales to the converged plasma energy", "program": "dft", "known_error": "In our tests it gave 0.35 to 1.6 times the measured resistivities of 37 compounds, and typically 0.85 times."}, "notes": ["The mesh of phonons stands for a supercell 14 Å wide. The electrons' smearing of 0.4 eV, with which the phonons were calculated, can hide a weak charge-density wave. For the sums over the Fermi surface, the phonons and their coupling were interpolated onto a much denser mesh.", "The resistivity that is given without an axis is the inverse of the conductivity's mean over directions, the mean free path is a mean too, and the plasma energy a root mean square.", "In our tests on 20 superconductors, λ in r²SCAN was typically 1.5 times the value inferred from experiment."], "caution": "Some of these results are doubtful; see the notes after them.", "structure": {"cell": {"a": 7.434, "c": 4.502}, "sites": [["Y", "3f", 0.394, 0, 0], ["Rh", "1a", 0, 0, 0], ["In", "2d", "1/3", "2/3", 0.5], ["In", "3g", 0.7633, 0, 0.5]], "relaxed_in": "r²SCAN", "starting_structure": "a guess, made by putting other elements into another crystal's structure, and relaxing or resizing it with learned potentials"}, "values": {"resistivity_300K_microohm_cm": 27, "resistivity_by_axis_300K_microohm_cm": {"a": 25, "c": 32}, "resistivity_rise_300K_percent_per_K": 0.35, "resistivity_77K_microohm_cm": 5.0, "resistivity_of_8nm_wire_along_best_of_three_axes_300K_microohm_cm": 54, "current_weighted_mean_free_path_300K_nm": 11, "drude_lifetime_300K_fs": 19, "electronic_thermal_conductivity_by_wiedemann_franz_300K_W_per_m_K": 27, "plasma_energy_eV": 3.1, "plasma_energy_by_axis_eV": {"a": 3.2, "c": 2.8}, "root_mean_square_fermi_speed_1e6_m_per_s": 0.54, "states_of_both_spins_at_fermi_level_per_eV_per_atom": 0.3, "electron_phonon_coupling_lambda": 0.2, "transport_electron_phonon_coupling": 0.22, "phonon_energy_below_which_half_of_the_transport_coupling_lies_meV": 13, "phonon_energy_below_which_half_of_the_resistivity_at_77K_lies_meV": 12}, "ground_state": {"method": "r²SCAN", "program": "dft", "energy_above_hull_meV_per_atom": 0, "magnetic_order": "none"}, "notes_on_the_results": {"notes": ["The density of states is averaged over much less than 0.1 eV, and a mean over that range differs from it.", "In μΩ cm, the resistivity is 1207 times the transport coupling, λ_tr, over the square of the plasma energy in eV, times 0.97 for how fully 300 K excites the phonons, and times 1.00 for the rest: the current favours the states that scatter least, and the bands change within kT of the Fermi level. The rise with temperature and the value at 77 K are by Ziman's formula, which at 77 K lay 10 to 80% above the full Boltzmann equation in our tests.", "The wire is a square one along a, the best of three directions at right angles, whose walls scatter every electron diffusely. Wires in other directions may differ: in our two tests on cubic metals, they gave up to 7% more in NiAl, and about twice as much in ReO₃.", "The mean free path isn't scaled to the converged plasma energy, and its convergence with the mesh for the Fermi surface wasn't checked. With an eighth of the points on the mesh for the Fermi surface, the resistivity comes out 2% lower, and changes by up to 3% along single directions, and the wire's differs by under 1%. The full mesh's density of states is within 3% of the converged one. The phonons' own mesh wasn't refined. At q = (0, 0, 0.5) and q = (0.5, 0, 0.5) in the reciprocal axes of the cell that is given, where a distortion would double the primitive cell, the phonons are merely interpolated, so an instability there could be missed."]}, "run_times": {"this_property": ["r²SCAN single point, 2 runs (9 atoms): 4 s (45 k-points) and 12 s (539 k-points) on 4 vCPUs (AMD EPYC).", "r²SCAN relaxation (9 atoms, 200 k-points, 5 steps): 13 s on 4 vCPUs (AMD EPYC).", "r²SCAN relaxation (9 atoms, 539 k-points, 5 steps): 17 s on 16 vCPUs (Intel Xeon).", "r²SCAN DFPT electron–phonon coupling with its ground state, Boltzmann resistivity and Eliashberg equations (9 atoms, 96 k-points, 12-point q-mesh, 2,592-point fine k- and q-mesh): 7.8 min on 60 vCPUs (Intel Xeon).", "Together these used 7.9 vCPU-hours."]}}